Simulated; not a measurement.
{"formula": "Rb2ZrBr4F2", "space_group": "C2/m", "property": "effective masses", "method": {"name": "r²SCAN+rVV10 without spin–orbit coupling or phonons, as the bare bands' conductivity masses, averaged over each edge's carriers at 300 K", "program": "The DFT code and BoltzTraP2 26.3.1", "known_error": "In our tests against HSE06 with spin–orbit coupling, r²SCAN's mean masses were 8% off for the electrons of 12 semiconductors and 13% off for the holes of nine, which were mostly too light."}, "notes": ["A carrier's mass is the harmonic mean over directions.", "The distance to the next band is the least at one k-point, among the states within 0.1 eV of the edge.", "Values are capped at 50 mₑ. A heavier mass is only rough, and the interpolation's noise can make it far too light.", "Coordinates of k are in the reciprocal axes of the conventional cell.", "The remaining notes are on the crystal's structure and ground state.", "The gap of a halide in r²SCAN+rVV10 is typically 25 to 35% too narrow, by our tests."], "structure": {"cell": {"a": 9.557, "b": 10.389, "c": 6.994, "beta": 130.44}, "sites": [["Rb", "4g", 0, 0.2058, 0], ["Zr", "2c", 0, 0, 0.5], ["Br", "4h", 0, 0.2555, 0.5], ["Br", "4i", 0.2977, 0, 0.9809], ["F", "4i", 0.1387, 0, 0.3793]], "relaxed_in": "r²SCAN+rVV10", "starting_structure": "a calculated one, made by putting other elements into a structure from the Materials Project or the Crystallography Open Database and relaxing it with the learned potential PET-OMat"}, "values": {"electron_mass_mₑ": 2.2, "electron_masses_by_direction_mₑ": {"at 4° from the normal to the ab plane": 1.5, "along b": 1.5, "at 4° from a": "over 50"}, "electron_density_of_states_mass_mₑ": 4.0, "effective_density_of_conduction_states_at_300_K_per_cm3": 2e+20, "conduction_bottom_at": "zone-boundary point k = (1, 0, −0.5)", "distance_to_the_next_conduction_band_eV": 0.93, "hole_mass_mₑ": 1.4, "hole_masses_by_direction_mₑ": {"at 4° from the normal to the ab plane": 0.84, "along b": 1.1, "at 4° from a": 9.0}, "hole_density_of_states_mass_mₑ": 1.9, "effective_density_of_valence_states_at_300_K_per_cm3": 6.6e+19, "valence_top_at": "Γ", "distance_to_the_next_valence_band_eV": 0.31}, "ground_state": {"method": "r²SCAN+rVV10", "program": "dft", "energy_above_hull_meV_per_atom": 45, "magnetic_order": "none"}, "notes_on_the_results": {"notes": ["Electrons, whose edge lies at the zone-boundary point k = (1, 0, −0.5): 1.48 mₑ at 4° from the normal to the ab plane, 1.52 along b and 85 at 4° from a, with a harmonic mean of 2.23. Their density-of-states mass, with all bands and valleys, is 4.00 mₑ. At the edge's own wavevector, the next band lies 1.11 eV higher. Among the states within 0.1 eV of the edge, that vertical distance falls to about 0.93 eV."]}, "run_times": {"this_property": ["r²SCAN+rVV10 single point with band energies, 5 runs (9 atoms, 36 k-points): from 5 s (bands at 320 k-points) to 13 s (bands at 63 k-points) on 16 vCPUs, summing to 43 s.", "BoltzTraP2, band interpolation and Boltzmann transport (9 atoms, 5 bands, 582 irreducible k-points): 6 s on 4 vCPUs (Intel Xeon).", "Together these used 12 vCPU-minutes."]}}